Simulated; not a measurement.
{"formula": "Rb3RhF7", "space_group": "Cm", "property": "magnetic ground state among collinear orders", "method": {"name": "r²SCAN", "program": "dft", "known_error": "On insulators without a U in our tests, it told rightly whether a magnet has a net moment or is an antiferromagnet in 124 of 135, missed measured ordered moments by 0.4 μB on average, and gave an order to 9 of 22 that really have none. Its competing phases and elements may have used any of our builds. Put on one zero, their energies agreed within 0.13 meV per atom in nine of ten, but about one magnetic run in fifty ended in another state."}, "notes": ["The moments are spins alone, and a site's is that within a sphere whose radius is about 0.4 of its atom's shortest bond. That holds only a third to three quarters of a 4d or 5d ion's spin.", "A label such as F4 counts that element's sites, in the structure's order."], "caution": "Some of these results are doubtful; see the notes after them.", "values": {"magnetic_order": "ferromagnetic", "kind_of_order_is_decided_in_this_method": false, "net_moment_μB_per_formula_unit": 1.0, "magnetisation_T": 0.055, "site_moments_μB": {"Rh": 0.59, "F4": 0.06, "F5": 0.06}, "list_of_orders": [{"order": "spins opposed in none of the Rh–Rh pairs at 5.60 Å and all at 6.71 Å", "energy_meV_per_magnetic_atom": 0.0}, {"order": "parallel spins", "energy_meV_per_magnetic_atom": 0}, {"order": "spins opposed in half of the Rh–Rh pairs at 5.60 Å and none at 6.71 Å", "energy_meV_per_magnetic_atom": 0.1}, {"order": "spins opposed in half of the Rh–Rh pairs at 5.60 Å and all at 6.71 Å", "energy_meV_per_magnetic_atom": 0.1}, {"order": "spins opposed in all of the Rh–Rh pairs at 5.60 Å and none at 6.71 Å", "energy_meV_per_magnetic_atom": 0.3}]}, "structure": {"cell": {"a": 7.814, "b": 8.012, "c": 6.711, "beta": 89.45}, "sites": [["Rb", "2a", 0, 0, 0], ["Rb", "4b", 0.2536, 0.2531, 0.533], ["Rh", "2a", 0.4852, 0, 0.0384], ["F", "2a", 0.3179, 0, 0.2564], ["F", "2a", 0.6509, 0, 0.8174], ["F", "2a", 1.0081, 0, 0.5824], ["F", "4b", 0.109, 0.3321, 0.1753], ["F", "4b", 0.3594, 0.1672, 0.9031]], "relaxed_in": "r²SCAN", "starting_structure": "a calculated one from the Alexandria database"}, "ground_state": {"method": "r²SCAN", "program": "dft", "energy_above_hull_meV_per_atom": 39}, "notes_on_the_results": {"notes": ["By their coarse meshes of k-points, the list's energies can be several meV off.", "The lowest orders that were compared lie within 1 meV per magnetic atom of each other, so in this method the crystal would order only below about 10 K, if at all, unless other pairs of spins couple more strongly.", "The crystal's relaxation moved far from the starting structure.", "The magnetic order is undecided, since the lowest states are too close to rank with confidence. One of them has opposed spins and no net moment, and the values are for another.", "This is the lowest state found from 11 collinear starts. The list's distances and energies, per Rh, are from rougher runs with fewer k-points, on the structure relaxed from parallel spins. With the full k-points, and relaxed only where that promised a gain, the best other state lies within 0.1 meV per Rh of it. In the rougher runs, an opposed order at +0.3 meV per Rh has a gap in r²SCAN that is 0.08 eV wider than parallel spins'. The list leaves out further states, from +0.3 up.", "Without a U, the gap in r²SCAN of a compound with moments on an open d shell can be several times too narrow.", "The ground state leaves out spin–orbit coupling, which is strong on Rh, and can change or remove the moments, and with them the order and any gap."]}}